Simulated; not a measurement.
{"formula": "Tl3AlCl6", "space_group": "Cmc2_1", "property": "effective masses", "method": {"name": "r²SCAN+rVV10 without spin–orbit coupling or phonons, as the bare bands' conductivity masses, averaged over each edge's carriers at 300 K", "program": "The DFT code and BoltzTraP2 26.3.1"}, "notes": ["A carrier's mass is the harmonic mean over directions.", "The distance to the next band is the least at one k-point, among the states within 0.1 eV of the edge.", "Spin–orbit coupling on its heavy atoms can change the masses markedly.", "Values are capped at 50 mₑ. A heavier mass is only rough, and the interpolation's noise can make it far too light.", "Coordinates of k are in the reciprocal axes of the conventional cell.", "The remaining notes are on the crystal's structure and ground state.", "Without spin–orbit coupling, the gap in r²SCAN+rVV10 of a halide of Tl or Pb is typically about 10% too narrow.", "With spin–orbit coupling a gap in r²SCAN+rVV10 is usually too narrow, so it needn't be nearer the real one than the gap without."], "caution": "Some of these results are doubtful; see the notes after them.", "values": {"electron_mass_mₑ": 1.0, "electron_masses_by_direction_mₑ": {"along c": 0.95, "along a": 1.0, "along b": 1.1}, "electron_density_of_states_mass_mₑ": 0.98, "effective_density_of_conduction_states_at_300_K_per_cm3": 2.4e+19, "conduction_bottom_at": "zone-boundary point k = (0, 1, 0)", "distance_to_the_next_conduction_band_eV": 0.3, "hole_mass_mₑ": 9.8, "hole_masses_by_direction_mₑ": {"along c": 5.2, "along a": 9.4, "along b": "over 50"}, "hole_density_of_states_mass_mₑ": 14, "effective_density_of_valence_states_at_300_K_per_cm3": 1.3e+21, "valence_top_at": "near k = (0.63, 0.02, 0.37)", "distance_to_the_next_valence_band_eV": 0.0}, "structure": {"cell": {"a": 10.935, "b": 15.703, "c": 7.506}, "sites": [["Tl", "4a", 0, 0.0999, 0], ["Tl", "8b", 0.1788, 0.4055, 0.0201], ["Al", "4a", 0, 0.2944, 0.5787], ["Cl", "4a", 0, 0.2644, 0.3021], ["Cl", "4a", 0, 0.4309, 0.6167], ["Cl", "8b", 0.1608, 0.2454, 0.7075], ["Cl", "8b", 0.1707, 0.0069, 0.2635]], "relaxed_in": "r²SCAN+rVV10", "starting_structure": "a calculated one from the Alexandria database"}, "ground_state": {"method": "r²SCAN+rVV10", "program": "dft", "energy_above_hull_meV_per_atom": 46, "magnetic_order": "none"}, "notes_on_the_results": {"notes": ["Holes, whose edge lies at a point near k = (0.63, 0.02, 0.37): 5.25 mₑ along c, 9.38 along a and 110 along b, with a harmonic mean of 9.80. Their density-of-states mass, with all bands and valleys, is 13.9 mₑ. At the edge's own wavevector, the next band lies 0.04 eV lower. Among the states within 0.1 eV of the edge, that vertical distance falls to zero.", "The remaining notes are on the crystal's structure and ground state.", "The crystal's relaxation moved far from the starting structure.", "The crystal's strongest bonds, judged by their lengths, formed chains before its relaxation, and now form a three-dimensional network."], "on_the_method": {"known_error": "We have no test on bands as narrow as its holes', whose masses depend strongly on the functional, and whose real carriers often hop as small polarons."}}, "run_times": {"this_property": ["r²SCAN+rVV10 single point with band energies, 6 runs (20 atoms, 3×3×3 k-mesh): from 10 s (bands at 14 k-points) to 92 s (bands at 320 k-points) on 16 vCPUs, summing to 4.8 min.", "r²SCAN+rVV10 single point with band energies (20 atoms, 3×3×3 k-mesh, bands at 1 k-point): 26 s on 4 vCPUs (Intel Xeon).", "BoltzTraP2, band interpolation and Boltzmann transport (20 atoms, 8 bands, 398 irreducible k-points): 6 s on 4 vCPUs (AMD EPYC).", "Together these used 78 vCPU-minutes."]}}